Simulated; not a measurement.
{"formula": "Mo6Ni6C", "space_group": "Fd-3m", "property": "orbital make-up of the electronic states", "method": {"name": "r²SCAN, with Löwdin's projections of the states", "program": "our DFT code", "known_error": "In our tests on 61 crystals, our DFT code and VASP agreed within 0.05 eV on a centre and 1 point on a share nine times in ten, but another choice of orbitals often changes a share by 10 to 60% of itself, and typically moves a centre by 0.1 eV, or by 0.3 for an early metal's d and 0.7 for a metal's p."}, "notes": ["Our DFT code projects the states on free atoms' orbitals, made orthogonal by Löwdin's method, and our own script averages over energy, so counts and shares are approximate.", "A shell's centre is the mean energy of the middle 80% of its filled states, over all its element's atoms, and its marks are the means around their 10% and 90% points. Its count includes its share of the bonds, so a formally empty shell has one too.", "Energies are from the Fermi level, and states are counted down to −12 eV, or −17 for Mo 4d and C 2p. A shell may have gaps between its marks, so its centre is a mean and needn't be a level. Weight in a distant band can pull a mark far out, and the centre too.", "Densities of states are of both spins, and are converged to about 5%, except beside narrow peaks and in dips. Those at the Fermi level are averaged over about 0.1 eV, so beside a steep edge they take in its tail.", "The rest of the states lies in shells that aren't named, such as most elements' outer s, or in no orbital, as between the atoms. Most metals' empty p shells aren't projected on, so their neighbours' counts and shares take in part of that weight."], "structure": {"origin_choice": 2, "cell": {"a": 10.827}, "sites": [["Mo", "48f", 0.4258, 0.125, 0.125], ["Ni", "16c", 0, 0, 0], ["Ni", "32e", 0.2082, 0.2082, 0.2082], ["C", "8b", 0.375, 0.375, 0.375]], "relaxed_in": "r²SCAN", "starting_structure": "a calculated one from the Materials Project"}, "values": {"filled_shells": {"Mo 4d": {"electrons_per_atom": 5.2, "centre_eV": -2.89, "lower_mark_eV": -5.5, "upper_mark_eV": -0.5}, "Ni 3d": {"electrons_per_atom": 8.8, "centre_eV": -2.38, "lower_mark_eV": -4.2, "upper_mark_eV": -0.6}, "C 2p": {"electrons_per_atom": 3.2, "centre_eV": -4.84, "lower_mark_eV": -6.2, "upper_mark_eV": -2.2}}, "states_at_the_fermi_level_per_eV_per_atom": 0.97, "mean_states_per_eV_per_atom_in_ranges_from_the_fermi_level": {"−1.5 to 0 eV": 1.26, "−0.3 to 0 eV": 1.09, "0 to 0.3 eV": 0.9, "0 to 1.5 eV": 0.74}, "shares_at_the_fermi_level_percent": {"Ni 3d": 48, "Mo 4d": 44, "C 2p": 1, "the rest": 7}, "states_at_the_fermi_level_per_eV_per_atom_of_its_element": {"Mo 4d": 0.93, "Ni 3d": 1.0, "C 2p": 0.095}}, "ground_state": {"method": "r²SCAN", "program": "our DFT code", "energy_above_hull_meV_per_atom": 0, "magnetic_order": "none"}, "notes_on_the_results": {"notes": ["Within 1.5 eV of the Fermi level the density of states, per eV and atom and averaged over about 0.1 eV, is highest (1.72) at the lower end of that range. Within 1.5 eV of the Fermi level it is lowest (0.42) at +0.45 eV."]}, "run_times": {"this_property": ["Our DFT code, r²SCAN single point with density of states (26 atoms, 6×6×6 k-mesh, 11×11×11 k-mesh for the density of states): 39 s on 16 vCPUs (AMD EPYC)."]}}